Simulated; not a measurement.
{"formula": "ScAu2In", "space_group": "Fm-3m", "property": "surface energy and work function", "of": {"face": "(1 0 0)", "termination": "half a plane of Au, with ScIn at 1.68 Å beneath it as cut"}, "method": {"name": "r²SCAN on a slab", "program": "dft", "known_error": "In our r²SCAN tests, work functions were 0.2 eV too low on average and up to 0.7 (37 faces of 16 crystals), and five elements' mean surface energies within 21% of measurement; compounds' are untested."}, "notes": ["The surface stress is rough: in our test on one face of a metal, it went from 0.8 to 1.9 N/m with the mesh and the thickness.", "The cut leaves half of one plane on each side, and a face that ends in a whole plane can have very different values.", "The cut breaks 26.4 Au–Au (3.37 Å), 17.6 Au–In (2.92 Å), 17.6 Sc–Au (2.92 Å) and 8.8 Sc–In (3.37 Å) bonds per nm², for the two new faces together.", "The slab is bare and stoichiometric. A learned potential (PET-OMat) chose its cut and starting positions, from which r²SCAN relaxed it. A reconstruction may have been missed, and no other thickness was tried.", "The values leave out spin–orbit coupling."], "values": {"surface_energy_J_per_m2": 1.32, "work_function_eV": 4.37, "tensile_surface_stress_averaged_over_directions_N_per_m": 0.9, "outer_atoms_move_out_from_slab_middle_A": {"Au": -0.22}}, "structure": {"cell": {"a": 6.738}, "sites": [["Sc", "4a", 0, 0, 0], ["Au", "8c", 0.25, 0.25, 0.25], ["In", "4b", 0.5, 0.5, 0.5]], "relaxed_in": "r²SCAN", "starting_structure": "a measured one from the Crystallography Open Database", "slab": {"atoms": 20, "thickness_A": 16.8, "surface_cell": {"a": 4.76, "b": 4.76, "gamma": 90.0}}}, "ground_state": {"method": "r²SCAN", "program": "dft", "energy_above_hull_meV_per_atom": 17, "magnetic_order": "none"}, "notes_on_the_results": {"notes": ["Another cut of this face gives 1.31 J/m², as the mean of its two sides."]}, "run_times": {"this_property": ["The learned potential PET-OMat, first guess at the structure, which DFT may not use (4 atoms): 13 s on 4 vCPUs (Intel Xeon).", "The learned potential PET-OMat, screening and relaxations of candidate slabs, 3 runs (at most 112 atoms): from 31 s (1 face) to 82 s (8 faces) on 16 vCPUs, summing to 2.7 min.", "r²SCAN relaxation in a fixed cell (28 atoms, 48 k-points, cell with vacuum, 4 steps): 2.0 min on 4 vCPUs (Intel Xeon Platinum 8488C).", "r²SCAN relaxation in a fixed cell, 4 runs (cell with vacuum): from 18 s (16 atoms, 64 k-points, 5 steps) to 41 s (32 atoms, 40 k-points, 4 steps) on 16 vCPUs (AMD EPYC), summing to 1.9 min.", "r²SCAN single point, 4 runs: from 28 s (4 atoms, 2,448 k-points) to 82 s (28 atoms, 108 k-points, cell with vacuum) on 4 vCPUs (AMD EPYC), summing to 3.1 min.", "r²SCAN single point, 5 runs: from 21 s (16 atoms, 144 k-points, cell with vacuum) to 51 s (32 atoms, 84 k-points, cell with vacuum) on 16 vCPUs (AMD EPYC), summing to 2.8 min.", "Together these used 2.3 vCPU-hours.", "These runs were for 5 cuts of its faces together."]}}